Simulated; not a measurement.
{"material": "amorphous Sc₀.₉Zr₀.₁O₁.₅₅ on GaN", "family": "amorphous insulators on GaN and silicon carbide", "design": {"channel": "GaN", "host": "Sc", "guest": "Zr", "share": 0.1, "nitrogen": 0}, "what": "one cell of amorphous Sc₀.₉Zr₀.₁O₁.₅₅", "formula": "Sc36Zr4O62", "method": "Quenched from the melt with the learned potential PET-MAD, which also gave the vibrations, and relaxed with its cell in r²SCAN (our DFT code). The gap with vibrations is from one snapshot, so its difference from the gap at rest is noisy. A gap is at Γ. It passes over one filled level for every 20 anions, and up to as many empty ones that are spread over fewer than ten atoms. The optical permittivity is from r²SCAN in VASP.", "check_against_measurements": {"summary": "Barriers for holes were compared with 18 photoemission values from three groups, mostly of simple oxides on GaN. A change of insulator within one group's values was 0.63 eV off, against 1.03 eV for predicting no change, but among the metal oxides alone it was hardly better than predicting no change. Barriers for electrons failed the same check (1.6 eV off, no better than no change), and oxynitrides, the interface's own dipole and the other properties are unchecked.", "properties": {"barrier for holes": {"bar": "missed, with an error in a change of 0.63 eV, where 0.5 was allowed and predicting no change gives 1.03", "least_change_taken_as_resolved": "0.65 eV"}}, "failed": {"barrier for electrons": "an error in a change of 1.63 eV, against a bar of 0.50 and 1.60 for predicting no change"}}, "known_limit": "Against 12 measured cases on GaN and SiC, ten of this method's conduction edges were within about 0.8 eV, as often high as low. MgO's was about 3 eV too low, and that of an oxide of Al and Ti 1.5 eV too high. So a change in the barrier for electrons between insulators was no better than predicting none.", "caveats": ["By our own rule, a cell is partly crystallised if its cations' strongest Bragg peak is over half a perfect crystal's. Glassy ones have 0.15 to 0.4 of it, and some lie between.", "The hybrid's gaps of these glasses can miss those of real films by about 2 eV either way. Silica's is 9.9 eV against a measured 8.9 (Afanas'ev and Stesmans, 2000), and MgO's barriers on GaN are 2.3 eV for holes and 0.1 for electrons, against a measured 1.2 and 2.8 (Supardan and colleagues, 2019)."], "quench_ps": 14.4, "partly_crystallised": true, "gap_ev": {"r2scan": 4.074, "hse06": 5.165, "dielectric_dependent_pbe0": 5.811, "dielectric_dependent_pbe0_with_vibrations": 5.494}, "cations": {"Sc": {"anions_around": 6.028, "median_bond_angstrom": 2.113}, "Zr": {"anions_around": 7.0, "median_bond_angstrom": 2.156}}, "largest_force_left_ev_angstrom": 0.027, "structure_from_learned_potential": {"lattice_angstrom": [[10.957, 0.0, 0.0], [0.0, 10.957, 0.0], [0.0, 0.0, 10.957]], "sites_fractional": [["O", 0.5518, 0.5365, 0.8659], ["Sc", 0.663, 0.7144, 0.5824], ["Sc", 0.6964, 0.239, 0.9431], ["O", 0.5344, 0.5575, 0.603], ["Sc", 0.9392, 0.7287, 0.4245], ["O", 0.3104, 0.7038, 0.6089], ["O", 0.245, 0.2884, 0.6239], ["Sc", 0.8898, 0.9567, 0.6154], ["O", 0.0786, 0.9906, 0.6012], ["O", 0.1938, 0.732, 0.0733], ["Sc", 0.3369, 0.9141, 0.9004], ["O", 0.4109, 0.231, 0.0644], ["O", 0.7855, 0.5849, 0.7002], ["O", 0.9426, 0.777, 0.6085], ["Sc", 0.3727, 0.7077, 0.1007], ["Sc", 0.915, 0.7033, 0.1212], ["O", 0.9163, 0.1417, 0.7061], ["O", 0.4017, 0.734, 0.9126], ["Sc", 0.0466, 0.4517, 0.3517], ["O", 0.0702, 0.6348, 0.7365], ["O", 0.1232, 0.791, 0.4429], ["Sc", 0.5864, 0.9531, 0.7484], ["O", 0.2181, 0.0259, 0.9801], ["Zr", 0.9013, 0.446, 0.6107], ["O", 0.1094, 0.3421, 0.9449], ["O", 0.0283, 0.3663, 0.7116], ["O", 0.3237, 0.6701, 0.285], ["O", 0.4199, 0.0281, 0.7877], ["O", 0.7098, 0.895, 0.6084], ["O", 0.5758, 0.2886, 0.7896], ["Sc", 0.4155, 0.6351, 0.7429], ["Sc", 0.6497, 0.9931, 0.4514], ["Sc", 0.8432, 0.9568, 0.253], ["O", 0.5724, 0.0923, 0.6102], ["O", 0.3456, 0.3071, 0.8457], ["O", 0.6242, 0.894, 0.9321], ["O", 0.7718, 0.5962, 0.1687], ["Sc", 0.6478, 0.6859, 0.2897], ["O", 0.9078, 0.8969, 0.8145], ["Sc", 0.1557, 0.7555, 0.2574], ["Zr", 0.5826, 0.9354, 0.1292], ["O", 0.791, 0.1109, 0.5175], ["O", 0.3857, 0.5177, 0.0843], ["O", 0.9577, 0.0918, 0.9732], ["O", 0.1345, 0.1601, 0.7949], ["Sc", 0.1978, 0.3962, 0.7819], ["Sc", 0.9622, 0.2636, 0.8604], ["O", 0.2091, 0.9378, 0.2693], ["Sc", 0.8036, 0.9775, 0.9456], ["Sc", 0.8356, 0.2219, 0.3688], ["Sc", 0.3686, 0.4763, 0.2566], ["O", 0.1792, 0.1931, 0.1487], ["Sc", 0.3078, 0.2774, 0.4457], ["Sc", 0.1545, 0.672, 0.9022], ["O", 0.5393, 0.7859, 0.4594], ["Sc", 0.0858, 0.984, 0.3948], ["O", 0.9832, 0.5502, 0.4932], ["O", 0.4783, 0.0536, 0.2408], ["Sc", 0.6429, 0.4583, 0.7298], ["Sc", 0.5845, 0.7151, 0.9297], ["O", 0.9356, 0.3475, 0.245], ["O", 0.7257, 0.3682, 0.5652], ["O", 0.6954, 0.3392, 0.3042], ["O", 0.2771, 0.5484, 0.8293], ["Sc", 0.56, 0.2153, 0.1986], ["Sc", 0.4291, 0.2074, 0.7048], ["O", 0.8557, 0.3002, 0.0226], ["O", 0.1774, 0.1441, 0.4447], ["Sc", 0.137, 0.779, 0.6283], ["O", 0.5643, 0.761, 0.7431], ["Sc", 0.0031, 0.2097, 0.1311], ["Sc", 0.5766, 0.4004, 0.4423], ["Zr", 0.0848, 0.1873, 0.6079], ["Sc", 0.2421, 0.2117, 0.9723], ["Sc", 0.9116, 0.7062, 0.7777], ["Sc", 0.4587, 0.394, 0.9703], ["O", 0.7977, 0.339, 0.7888], ["O", 0.9594, 0.1019, 0.2742], ["O", 0.4021, 0.907, 0.0782], ["O", 0.2278, 0.4239, 0.367], ["Sc", 0.3029, 0.0466, 0.1664], ["O", 0.7618, 0.6666, 0.4307], ["O", 0.5609, 0.7347, 0.1179], ["Sc", 0.0731, 0.9997, 0.8529], ["O", 0.9794, 0.8272, 0.2441], ["O", 0.8955, 0.9202, 0.4297], ["O", 0.6708, 0.8735, 0.2867], ["O", 0.71, 0.0988, 0.3061], ["Sc", 0.407, 0.6742, 0.4565], ["O", 0.4468, 0.3174, 0.3144], ["O", 0.8075, 0.8671, 0.0887], ["O", 0.5176, 0.5516, 0.3491], ["O", 0.9669, 0.3045, 0.4918], ["Zr", 0.7302, 0.1951, 0.6673], ["O", 0.6673, 0.0965, 0.0637], ["O", 0.9692, 0.6701, 0.9524], ["Sc", 0.7795, 0.4143, 0.1555], ["O", 0.1807, 0.8428, 0.8133], ["O", 0.7114, 0.0866, 0.8187], ["O", 0.6201, 0.3557, 0.0634], ["O", 0.0293, 0.6069, 0.2579], ["O", 0.4643, 0.3039, 0.5485]]}, "structure_after_r2scan": {"lattice_angstrom": [[11.046, 0.012, -0.048], [0.012, 10.813, 0.006], [-0.048, 0.006, 10.978]], "sites_fractional": [["O", 0.552, 0.536, 0.8648], ["Sc", 0.6651, 0.7139, 0.5842], ["Sc", 0.6946, 0.2396, 0.9422], ["O", 0.5368, 0.5595, 0.601], ["Sc", 0.9399, 0.7275, 0.4246], ["O", 0.312, 0.7034, 0.6069], ["O", 0.2419, 0.2905, 0.6234], ["Sc", 0.8913, 0.9561, 0.6159], ["O", 0.0779, 0.9909, 0.5998], ["O", 0.1954, 0.7322, 0.0739], ["Sc", 0.3368, 0.9153, 0.8985], ["O", 0.4071, 0.2327, 0.066], ["O", 0.7859, 0.5857, 0.6998], ["O", 0.9471, 0.7743, 0.6096], ["Sc", 0.3737, 0.7101, 0.1007], ["Sc", 0.9196, 0.7027, 0.1206], ["O", 0.9155, 0.1395, 0.7075], ["O", 0.4027, 0.735, 0.9121], ["Sc", 0.0467, 0.4496, 0.3512], ["O", 0.0737, 0.6278, 0.7374], ["O", 0.1226, 0.7909, 0.4428], ["Sc", 0.5879, 0.9522, 0.7494], ["O", 0.2184, 0.0266, 0.9794], ["Zr", 0.8991, 0.4446, 0.6082], ["O", 0.1077, 0.3474, 0.9413], ["O", 0.0257, 0.3657, 0.7097], ["O", 0.3268, 0.674, 0.2858], ["O", 0.4216, 0.0282, 0.7865], ["O", 0.7144, 0.8932, 0.6147], ["O", 0.575, 0.2893, 0.7907], ["Sc", 0.4165, 0.6353, 0.7422], ["Sc", 0.65, 0.9867, 0.4533], ["Sc", 0.8414, 0.9539, 0.2543], ["O", 0.5741, 0.0912, 0.6103], ["O", 0.3428, 0.3067, 0.8447], ["O", 0.6271, 0.8935, 0.9326], ["O", 0.775, 0.5966, 0.1673], ["Sc", 0.6517, 0.6813, 0.2845], ["O", 0.9096, 0.8948, 0.8159], ["Sc", 0.1576, 0.7555, 0.2581], ["Zr", 0.5829, 0.9363, 0.1281], ["O", 0.7911, 0.1082, 0.5181], ["O", 0.3862, 0.5184, 0.086], ["O", 0.959, 0.0918, 0.9741], ["O", 0.1323, 0.1611, 0.7957], ["Sc", 0.1947, 0.3995, 0.7785], ["Sc", 0.9604, 0.2653, 0.86], ["O", 0.2092, 0.9395, 0.2694], ["Sc", 0.8061, 0.9759, 0.9457], ["Sc", 0.8323, 0.2205, 0.3689], ["Sc", 0.3675, 0.4791, 0.2585], ["O", 0.1756, 0.1941, 0.1475], ["Sc", 0.3061, 0.2779, 0.4472], ["Sc", 0.1565, 0.6699, 0.9036], ["O", 0.5408, 0.7992, 0.4672], ["Sc", 0.0848, 0.985, 0.3923], ["O", 0.9832, 0.5484, 0.4918], ["O", 0.4783, 0.0539, 0.2388], ["Sc", 0.6438, 0.4581, 0.7295], ["Sc", 0.584, 0.7139, 0.9301], ["O", 0.9319, 0.3468, 0.2455], ["O", 0.7234, 0.3672, 0.5638], ["O", 0.6925, 0.3396, 0.3033], ["O", 0.2819, 0.5479, 0.8311], ["Sc", 0.5568, 0.2182, 0.1982], ["Sc", 0.4293, 0.208, 0.7062], ["O", 0.8539, 0.3005, 0.0212], ["O", 0.1745, 0.1462, 0.4439], ["Sc", 0.139, 0.7759, 0.6274], ["O", 0.5636, 0.7607, 0.7438], ["Sc", 0.0005, 0.2084, 0.1319], ["Sc", 0.5743, 0.4001, 0.443], ["Zr", 0.0835, 0.188, 0.608], ["Sc", 0.2382, 0.2152, 0.9717], ["Sc", 0.9156, 0.7034, 0.7778], ["Sc", 0.4556, 0.3956, 0.9686], ["O", 0.7967, 0.3403, 0.7872], ["O", 0.9562, 0.1007, 0.2757], ["O", 0.4031, 0.909, 0.0758], ["O", 0.2276, 0.4253, 0.3671], ["Sc", 0.3036, 0.0476, 0.1647], ["O", 0.7611, 0.6669, 0.4309], ["O", 0.561, 0.7332, 0.1167], ["Sc", 0.0733, 0.999, 0.8542], ["O", 0.9814, 0.8287, 0.2457], ["O", 0.8922, 0.9169, 0.4307], ["O", 0.6705, 0.8698, 0.2852], ["O", 0.7083, 0.096, 0.3082], ["Sc", 0.4121, 0.6822, 0.4569], ["O", 0.4459, 0.3184, 0.3168], ["O", 0.81, 0.8649, 0.0891], ["O", 0.5187, 0.5554, 0.35], ["O", 0.964, 0.3016, 0.4916], ["Zr", 0.7304, 0.1931, 0.6668], ["O", 0.6671, 0.0977, 0.0647], ["O", 0.9728, 0.6688, 0.9523], ["Sc", 0.7779, 0.4126, 0.1549], ["O", 0.1806, 0.8418, 0.8125], ["O", 0.7125, 0.0862, 0.8204], ["O", 0.6178, 0.3559, 0.0624], ["O", 0.0314, 0.6061, 0.2571], ["O", 0.4619, 0.3056, 0.5508]]}, "run_times": ["r²SCAN and HSE06 on the channel's crystal in our DFT code (4 atoms): 11 s on 16 vCPUs (Intel Xeon).", "melt, quench and vibrations of the glass with PET-MAD, 6 runs (102 atoms): 2,577 to 2,705 s each on 4 vCPUs (AMD EPYC).", "r²SCAN relaxation of the glass in our DFT code, 6 runs (102 atoms): 102 to 229 s each on 16 vCPUs (AMD EPYC, Intel Xeon).", "levels of the glass in our DFT code, once with HSE06 and twice with dielectric-dependent PBE0, 6 runs (102 atoms): 208 to 728 s each on 16 vCPUs (AMD EPYC, Intel Xeon).", "melt and quench of the insulator on the channel with PET-MAD, 10 runs (284 atoms): 748 to 1,883 s each on 16 vCPUs (AMD EPYC, Intel Xeon).", "r²SCAN relaxation of the stack in our DFT code, 10 runs (374 atoms): 295 to 834 s each on 16 vCPUs (Intel Xeon)."]}